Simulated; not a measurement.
{"formula": "Ag5CuF8", "space_group": "Cm", "property": "electric field gradients and quadrupole couplings", "method": {"name": "r²SCAN+U (U = 3 eV on Cu)", "program": "dft", "known_error": "In our tests on 74 crystals, none a known magnet or with a U, 83 quadrupole couplings lay typically 10% from the measured ones, but small ones can be far off, and in four salts with nearly degenerate d orbitals Fe's Mössbauer splittings were mostly 1.6 to 3 times too large."}, "notes": ["The gradients are for atoms at rest. Vzz is the tensor's principal value of largest size. A coupling is the size of eQVzz/h, for the isotope's tabulated quadrupole moment Q (Stone, IAEA, INDC(NDS)-0833, 2021). A site's number counts its element's sites in the structure's order.", "The gradients are those of the magnetic state, whose order, uneven filling of the orbitals or slight distortion can give a site a gradient or an asymmetry that the structure's symmetry forbids. Where it makes a site's atoms differ, the largest is given. An NQR line leaves out the hyperfine field of that order, which would split it.", "The remaining notes are on the crystal's structure and ground state.", "r²SCAN+U can choose the wrong magnetic order, or give one to a crystal that really has none.", "Where Cu is beyond divalent, the gap and the moments can be false: r²SCAN with a U gave both to LaCuO₃, whose films are paramagnetic metals (Wang et al., arXiv:2504.07369, 2025).", "With a U, an order of the d orbitals can distort a crystal far more than it really does."], "caution": "The crystal's structure or ground state is in some doubt; see the notes after the results.", "values": {"sites": {"Ag1": {"Vzz_1e21_V_per_m2": 8.36, "asymmetry": 0.33}, "Ag2": {"Vzz_1e21_V_per_m2": 9.53, "asymmetry": 0.32}, "Ag3": {"Vzz_1e21_V_per_m2": -9.89, "asymmetry": 0.08}, "Ag4": {"Vzz_1e21_V_per_m2": 9.04, "asymmetry": 0.4}, "Cu": {"Vzz_1e21_V_per_m2": -19.3, "asymmetry": 0.21, "Vzz_axis": "at 82° to its shortest bond (to F)", "isotope": "63Cu", "quadrupole_coupling_size_MHz": 103, "highest_NQR_line_MHz": 51.8}, "F1": {"Vzz_1e21_V_per_m2": 9.38, "asymmetry": 0.36}, "F2": {"Vzz_1e21_V_per_m2": 7.54, "asymmetry": 0.26}, "F3": {"Vzz_1e21_V_per_m2": 8.65, "asymmetry": 0.12}, "F4": {"Vzz_1e21_V_per_m2": 9.03, "asymmetry": 0.12}, "F5": {"Vzz_1e21_V_per_m2": 9.64, "asymmetry": 0.14}, "F6": {"Vzz_1e21_V_per_m2": 8.55, "asymmetry": 0.42}}}, "structure": {"cell": {"a": 10.453, "b": 6.944, "c": 6.854, "beta": 129.51}, "sites": [["Ag", "2a", 0, 0, 0], ["Ag", "2a", 0.0139, 0, 0.5425], ["Ag", "2a", 0.3884, 0, 0.1572], ["Ag", "4b", 0.2614, 0.2569, 0.5432], ["Cu", "2a", 0.6335, 0, 0.9097], ["F", "2a", 0.3142, 0, 0.3817], ["F", "2a", 0.3694, 0, 0.8288], ["F", "2a", 0.6634, 0, 0.6604], ["F", "2a", 0.6954, 0, 0.2421], ["F", "4b", 0.1021, 0.2269, 0.8687], ["F", "4b", 0.4426, 0.3, 0.2093]], "relaxed_in": "r²SCAN+U (U = 3 eV on Cu)", "starting_structure": "a calculated one from the Alexandria database"}, "ground_state": {"method": "r²SCAN+U", "program": "dft", "energy_above_hull_meV_per_atom": 36, "magnetic_order": "antiferromagnetic"}, "notes_on_the_results": {"notes": ["By Löwdin's projections, Cu's d orbitals hold 9.17 electrons, and dxy + dx²−y² − (dxz + dyz)/2 − dz² is −0.75, with z along the axis of Vzz. These counts move charge from anions to cations, so they compare only between sites with like neighbours, and to about 0.03 electron. A positive imbalance makes Vzz more positive, but uneven p orbitals, which aren't counted, often outweigh it.", "The remaining notes are on the crystal's structure and ground state.", "The crystal's relaxation began in space group F-43m with 14 atoms in the primitive cell, and didn't keep that symmetry.", "Another structure of this formula, one from Alexandria in space group I-4, lies 21 meV per atom below the crystal.", "The electrons with a U may settle in several states, and this is the lowest that a search found in this cell.", "The crystal has moments on Ag, which has no U, and in our tests on such compounds the gap in r²SCAN+U was typically a third of HSE06's."]}, "run_times": {"this_property": ["r²SCAN+U single point with electric field gradients (28 atoms, 96 k-points, spin-polarised): 90 s on 16 vCPUs (AMD EPYC).", "r²SCAN+U single point (28 atoms, 96 k-points, spin-polarised): 98 s on 16 vCPUs (AMD EPYC).", "Together these used 50 vCPU-minutes."]}}